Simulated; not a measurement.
{"formula": "K3Cr4O12(PO4)", "space_group": "Cc", "property": "orbital make-up of the electronic states", "method": {"name": "r²SCAN, with Löwdin's projections of the states", "program": "our DFT code", "known_error": "In our tests on 61 crystals, our DFT code and VASP agreed within 0.05 eV on a centre and 1 point on a share nine times in ten, but another choice of orbitals often changes a share by 10 to 60% of itself, and typically moves a centre by 0.1 eV, or by 0.3 for an early metal's d and 0.7 for a metal's p."}, "notes": ["Our DFT code projects the states on free atoms' orbitals, made orthogonal by Löwdin's method, and our own script averages over energy, so counts and shares are approximate.", "A shell's centre is the mean energy of the middle 80% of its filled states, over all its element's atoms, and its marks are the means around their 10% and 90% points. Its count includes its share of the bonds, so a formally empty shell has one too.", "What a shell has below the lowest energy that is counted, as in the 2s bands of N, O and F, is left out, so its count can be short.", "Energies are from the valence-band top, and states are counted down to −12 eV, or −17 for K 3p. A shell may have gaps between its marks, so its centre is a mean and needn't be a level. Weight in a distant band can pull a mark far out, and the centre too.", "The shares of the highest filled and the lowest empty state are means over any states that are degenerate with them. Those within 0.3 eV can differ, since a flatter band nearby can outweigh that state.", "The rest of the states lies in shells that aren't named, such as most elements' outer s, or in no orbital, as between the atoms. Most metals' empty p shells aren't projected on, so their neighbours' counts and shares take in part of that weight.", "The remaining notes are on the crystal's structure and ground state.", "In a chromate or an alkali metal's vanadate, the gap in r²SCAN can be too wide, as four were by 15 to 23% in our tests."], "caution": "The crystal's structure or ground state is in some doubt; see the notes after the results.", "values": {"filled_shells": {"K 3p": {"electrons_per_atom": 6.0, "centre_eV": -10.45, "lower_mark_eV": -10.7, "upper_mark_eV": -10.3}, "Cr 3d": {"electrons_per_atom": 3.9, "centre_eV": -3.35, "lower_mark_eV": -4.4, "upper_mark_eV": -2.4}, "P 3p": {"electrons_per_atom": 1.0, "centre_eV": -5.98, "lower_mark_eV": -6.7, "upper_mark_eV": -2.7}, "O 2p": {"electrons_per_atom": 4.7, "centre_eV": -2.13, "lower_mark_eV": -4.8, "upper_mark_eV": -0.3}}, "shares_within_0.3_eV_of_the_valence_band_top_percent": {"O 2p": 99, "the rest": 1}, "shares_within_0.3_eV_of_the_conduction_band_bottom_percent": {"Cr 3d": 53, "O 2p": 41, "the rest": 6}, "shares_of_the_highest_filled_state_percent": {"O 2p": 99, "the rest": 1}, "shares_of_the_lowest_empty_state_percent": {"Cr 3d": 54, "O 2p": 38, "P 3p": 1, "the rest": 8}}, "structure": {"cell": {"a": 9.48, "b": 11.595, "c": 14.807, "beta": 106.48}, "sites": [["K", "4a", 0, 0.0165, 0], ["K", "4a", 0.0422, 0.4658, 0.0037], ["K", "4a", 0.4853, 0.2323, 0.2293], ["Cr", "4a", 0.1575, 0.4452, 0.2892], ["Cr", "4a", 0.1746, 0.0673, 0.2834], ["Cr", "4a", 0.2692, 0.2324, 0.9869], ["Cr", "4a", 0.2806, 0.2593, 0.6084], ["P", "4a", 0.4477, 0.259, 0.8251], ["O", "4a", 0.0114, 0.3598, 0.3151], ["O", "4a", 0.0675, 0.1471, 0.3499], ["O", "4a", 0.0918, 0.5157, 0.1938], ["O", "4a", 0.097, 0.234, 0.9341], ["O", "4a", 0.1255, 0.1942, 0.5829], ["O", "4a", 0.141, 0.0665, 0.7911], ["O", "4a", 0.1232, 0.11, 0.1768], ["O", "4a", 0.2157, 0.467, 0.8753], ["O", "4a", 0.2682, 0.3776, 0.5508], ["O", "4a", 0.2864, 0.3616, 0.2817], ["O", "4a", 0.3064, 0.3337, 0.0634], ["O", "4a", 0.3137, 0.1104, 0.0371], ["O", "4a", 0.3458, 0.0925, 0.3301], ["O", "4a", 0.3279, 0.2918, 0.7351], ["O", "4a", 0.4042, 0.1792, 0.5888], ["O", "4a", 0.3805, 0.2544, 0.9067]], "relaxed_in": "r²SCAN", "starting_structure": "a calculated one from the Materials Project"}, "ground_state": {"method": "r²SCAN", "program": "our DFT code", "energy_above_hull_meV_per_atom": 18, "magnetic_order": "none"}, "notes_on_the_results": {"notes": ["The highest energy at which K 3p holds most of the states is −10.27 eV, and the next band begins 1.25 eV above that.", "The remaining notes are on the crystal's structure and ground state.", "The crystal's relaxation moved far from the starting structure."]}, "run_times": {"this_property": ["Our DFT code, r²SCAN single point with density of states (48 atoms, 48 k-points, 256-point k-mesh for the density of states): 5.7 min on 16 vCPUs (AMD EPYC)."]}}